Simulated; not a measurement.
{"formula": "Cu2NiS3", "space_group": "Imm2", "property": "electric field gradients and quadrupole couplings", "method": {"name": "r²SCAN", "program": "our DFT code", "known_error": "In our tests on 74 crystals, none a known magnet or with a U, 83 quadrupole couplings lay typically 10% from the measured ones, but small ones can be far off, and in four salts with nearly degenerate d orbitals Fe's Mössbauer splittings were mostly 1.6 to 3 times too large."}, "notes": ["The gradients are for atoms at rest. Vzz is the tensor's principal value of largest size. A coupling is the size of eQVzz/h, for the isotope's tabulated quadrupole moment Q (Stone, IAEA, INDC(NDS)-0833, 2021). A site's number counts its element's sites in the structure's order.", "The gradient at Ni is less sure than the known error says. In our repeats of gradients over 0.3 × 10²¹ V/m² that passed our other checks, our DFT code's and VASP's sizes differed by over a quarter at 17 of 48 sites of Ni and 12 of 44 of Ir, against 4% of all others.", "The gradients are those of the magnetic state, whose order, uneven filling of the orbitals or slight distortion can give a site a gradient or an asymmetry that the structure's symmetry forbids. Where it makes a site's atoms differ, the largest is given. An NQR line leaves out the hyperfine field of that order, which would split it.", "The remaining notes are on the crystal's structure and ground state.", "Without a U, r²SCAN can turn an insulating sulfide or selenide with moments into a metal, as r²SCAN did GaV₄S₈ in our tests, though most such metals had no gap in HSE06 either.", "r²SCAN can give a metal moments that are too large, or that the real one lacks, and can choose the wrong order."], "caution": "Some of these results are doubtful; see the notes after them.", "values": {"sites": {"Cu": {"Vzz_1e21_V_per_m2": -0.45, "asymmetry": 0.77, "Vzz_axis": "towards a neighbouring S", "isotope": "63Cu", "quadrupole_coupling_size_MHz": 2.39, "highest_NQR_line_MHz": 1.31}, "Ni": {"Vzz_1e21_V_per_m2": -1.17, "asymmetry": 0.33, "isotope": "61Ni", "quadrupole_coupling_size_MHz": 4.58, "highest_NQR_line_MHz": 2.33}, "S1": {"Vzz_1e21_V_per_m2": -1.5, "asymmetry": 0.74, "isotope": "33S", "quadrupole_coupling_size_MHz": 2.52, "highest_NQR_line_MHz": 1.37}, "S2": {"Vzz_1e21_V_per_m2": 2.2, "asymmetry": 0.83, "isotope": "33S", "quadrupole_coupling_size_MHz": 3.69, "highest_NQR_line_MHz": 2.05}}}, "structure": {"cell": {"a": 3.628, "b": 10.806, "c": 5.186}, "sites": [["Cu", "4d", 0, 0.3322, 0], ["Ni", "2a", 0, 0, 0.0056], ["S", "2b", 0, 0.5, 0.7393], ["S", "4d", 0, 0.1614, 0.7553]], "relaxed_in": "r²SCAN", "starting_structure": "a calculated one from the Alexandria database"}, "ground_state": {"method": "r²SCAN", "program": "our DFT code", "energy_above_hull_meV_per_atom": 22, "magnetic_order": "antiferromagnetic"}, "notes_on_the_results": {"notes": ["At Cu, a coarser mesh of k-points changes the gradient by 11%.", "By Löwdin's projections, Cu's d orbitals hold 9.61 electrons, and dxy + dx²−y² − (dxz + dyz)/2 − dz² is +0.01, with z along the axis of Vzz. These counts move charge from anions to cations, so they compare only between sites with like neighbours, and to about 0.03 electron. A positive imbalance makes Vzz more positive, but uneven p orbitals, which aren't counted, often outweigh it.", "At Ni, S1 and S2, a coarser mesh of k-points may change the gradient by up to a quarter, or by 0.04 × 10²¹ V/m² where it is small.", "Where the asymmetry is near 1, Vzz's sign and axis say little.", "The remaining notes are on the crystal's structure and ground state.", "In its magnetic order, a distortion strains the crystal by up to 0.3%, which is averaged out in the structure that is given."]}, "run_times": {"this_property": ["Our DFT code, r²SCAN single point with electric field gradients, 2 runs (12 atoms, spin-polarised): 39 s (450 k-points) and 60 s (972 k-points) on 16 vCPUs (AMD EPYC).", "Our DFT code, r²SCAN single point (12 atoms, 480 k-points, spin-polarised): 47 s on 16 vCPUs (AMD EPYC).", "Together these used 39 vCPU-minutes."]}}